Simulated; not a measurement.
{"formula": "RuIrF6", "space_group": "R-3", "property": "lattice thermal conductivity", "of": {"temperature_K": 600}, "method": {"name": "the phonons' Boltzmann equation with three-phonon, four-phonon and isotope scattering but none by spins, and wave-like tunnelling between branches, on forces from r²SCAN", "program": "The DFT code, phono3py 4.13 and FourPhonon 1.3, with our own scripts for the force constants", "known_error": "In our test of r²SCAN near 300 K on 7 crystals with such strongly damped phonons, it was typically a factor of 1.4 from the measured value, and mostly too low. None of those was a metal or a magnet, or held hydrogen."}, "notes": ["The crystal is taken as perfectly ordered, and any mixing of its elements on one kind of site, as in a solid solution, would usually lower the conductivity, and greatly if their masses differ widely.", "The conductivity is a mean over directions, for the perfect lattice as it is at 0 K, whether or not that survives to this temperature.", "The force constants were fitted to the forces in 170 randomly displaced supercells, with Born charges found by perturbation theory with PBEsol+U, on the crystal as relaxed in that, with a U of 3.5 eV on Ru.", "The forces are those of the ferromagnetic state that was calculated, at 0 K. Heat that the spins carry is left out, and so is their scattering of phonons. That scattering would lower the lattice's part, above all where the spins are disordered. In our test at 300 K, MnF₂, MnO and MnTe, and NiO and Fe₂O₃ with a U, came out at 0.7 to 1.4 times their measured conductivities, but Cr₂O₃ at 3.4 times.", "The strongest bonds set the cubic forces' share, which says little of a loosely held atom.", "The carriers' medians are weighted by the heat that each mode carries, and that of the free path needn't be the product of the other two. These medians follow whichever modes still carry the heat, so more scattering can raise them.", "Branches are counted from the lowest at each wavevector.", "The phonons' mesh has 1,089 wavevectors, and a listed mode's share of the heat is that of all its equivalent wavevectors together. The modes nearest Γ also stand for the longer waves that the mesh misses, so their shares, and those of the lowest frequencies, depend on the mesh. The four-phonon rates are sampled at random, so the lifetime and share of a mode that is scattered mostly that way can be far off.", "Tunnelling between branches is in the conductivity, and is left out of the shares of the heat and of the medians.", "The heat capacity and the diffusivity too are the vibrations' alone.", "Wavevectors q are in the reciprocal axes of the conventional cell.", "The values leave out spin–orbit coupling.", "The remaining notes are on the crystal's structure and ground state.", "The magnetic orders were compared without spin–orbit coupling, which is strong on Ru, and can change which is lowest.", "r²SCAN can choose the wrong magnetic order, or give one to a crystal that really has none."], "caution": "Some of these results are doubtful; see the notes after them.", "values": {"conductivity_W_per_m_K": 8.2, "conductivity_by_axis_W_per_m_K": {"a": 7.2, "b": 7.2, "c": 10}, "isotopically_pure_conductivity_W_per_m_K": 8.2, "conductivity_in_100_nm_grains_W_per_m_K": 6.4, "conductivity_by_axis_within_one_100_nm_grain_W_per_m_K": {"a": 5.7, "b": 5.7, "c": 7.8}, "frequency_below_which_heat_is_carried_in_100_nm_grains_cm-1": {"50%": 76, "90%": 180}, "percent_of_heat_by_the_lowest_three_branches_in_100_nm_grains": 84, "lattice_thermal_diffusivity_mm2_per_s": 2.6, "isochoric_heat_capacity_MJ_per_m3_K": 3.21, "heat_carriers": {"median_free_path_nm": 23, "median_speed_km_per_s": 3.2, "median_lifetime_ps": 6.5, "percent_of_heat_capacity_that_carries_half_the_heat": 2.2}, "frequency_below_which_heat_is_carried_cm-1": {"50%": 67, "90%": 151}, "percent_of_heat_by_frequency_cm-1": {"0 to 25": 11, "25 to 50": 22, "50 to 75": 25, "75 to 100": 21, "100 to 125": 9, "125 to 150": 2, "150 to 175": 2, "175 to 200": 2, "200 to 225": 1, "225 to 250": 1, "over 250": 5}, "percent_of_heat_by_branch": {"1": 32, "2": 33, "3": 23, "4": 1, "5": 1, "6": 2, "7 to 24": 8}, "modes_that_carry_the_most_heat": [{"branch": 2, "at": "q = (1/11, 0, 0)", "equivalent_wavevectors": 6, "frequency_cm-1": 17, "speed_km_per_s": 3.5, "lifetime_ps": 48, "percent_of_heat": 2.9}, {"branch": 3, "at": "q = (1/11, 0, 0)", "equivalent_wavevectors": 6, "frequency_cm-1": 28, "speed_km_per_s": 4.8, "lifetime_ps": 24, "percent_of_heat": 2.7}, {"branch": 1, "at": "q = (1/11, 0, 0)", "equivalent_wavevectors": 6, "frequency_cm-1": 16, "speed_km_per_s": 2.9, "lifetime_ps": 54, "percent_of_heat": 2.3}, {"branch": 1, "at": "q = (0, 1/11, 1/3)", "equivalent_wavevectors": 6, "frequency_cm-1": 20, "speed_km_per_s": 2.9, "lifetime_ps": 42, "percent_of_heat": 1.7}, {"branch": 2, "at": "q = (0, 1/11, 1/3)", "equivalent_wavevectors": 6, "frequency_cm-1": 21, "speed_km_per_s": 2.7, "lifetime_ps": 42, "percent_of_heat": 1.6}, {"branch": 3, "at": "q = (0, 1/11, 1/3)", "equivalent_wavevectors": 6, "frequency_cm-1": 53, "speed_km_per_s": 5.0, "lifetime_ps": 9.3, "percent_of_heat": 1.2}, {"branch": 3, "at": "q = (1/11, 0, 1/3)", "equivalent_wavevectors": 6, "frequency_cm-1": 44, "speed_km_per_s": 4.2, "lifetime_ps": 13, "percent_of_heat": 1.1}, {"branch": 2, "at": "q = (2/11, −1/11, 1/3)", "equivalent_wavevectors": 6, "frequency_cm-1": 34, "speed_km_per_s": 3.7, "lifetime_ps": 19, "percent_of_heat": 1.0}], "heat_capacity_weighted_anharmonic_linewidth_percent_of_frequency": 4.4, "cubic_forces_at_classical_thermal_displacements_percent_of_harmonic": 24, "four_phonon_percent_of_heat_carrying_phonons_scattering": 18, "tunnelling_percent_of_conductivity": 6}, "structure": {"cell": {"a": 4.968, "c": 13.674}, "sites": [["Ru", "3a", 0, 0, 0], ["Ir", "3b", 0, 0, 0.5], ["F", "18f", 0.0036, 0.3388, 0.7511]], "relaxed_in": "r²SCAN", "starting_structure": "a calculated one from the Alexandria database"}, "ground_state": {"method": "r²SCAN", "program": "dft", "energy_above_hull_meV_per_atom": 20, "magnetic_order": "ferromagnetic", "kind_of_order_is_decided_in_this_method": false}, "notes_on_the_results": {"notes": ["The conductivity would be 22% higher without four-phonon scattering, and unchanged in the relaxation-time approximation.", "Our own correction for the longest sound waves, which phono3py's mesh samples poorly, gives 7% of the conductivity.", "The grains' walls are taken to scatter every phonon. The conductivity in grains includes 0.51 W/(m K) of tunnelling, which was calculated again with the walls' scattering added to the modes' widths. The values by axis within one grain include tunnelling.", "Tunnelling isn't calculated again for the mean values without four-phonon scattering and with one isotope of each element, but is held at 0.51 W/(m K).", "By the fitted force constants, the lowest optical mode at Γ is 158 cm⁻¹, with 100% of its kinetic energy on F; and the lowest mode of the waves that double the cell, at q = (0, 1/2, 1), is 77 cm⁻¹, with 55% of its kinetic energy on Ir, 24% on Ru and 21% on F. A mode can be low because its atoms are heavy, so these shares needn't show which atom is held most loosely.", "At 600 K its phonons are strongly damped. Heat then also shifts their frequencies, which is left out, and can change the value by a third or more.", "A separate calculation of its harmonic spectrum, by frozen waves, found no imaginary mode at its own wavevectors.", "The remaining notes are on the crystal's structure and ground state.", "The magnetic order is undecided, since the lowest states are too close to rank with confidence.", "Without a U, the gap in r²SCAN of a compound with moments on an open d shell can be several times too narrow."]}, "run_times": {"this_property": ["Drawing of randomly displaced supercells: 2 s on 4 vCPUs (AMD EPYC).", "r²SCAN single point, 158 runs (spin-polarised): from 8 s (32 atoms, 12 k-points) to 61 s (40 atoms, 50 k-points) on 16 vCPUs (AMD EPYC), summing to 51 min.", "r²SCAN single point, 16 runs (24 atoms, 18 k-points, spin-polarised): 24 to 38 s each on 4 vCPUs (AMD EPYC), summing to 8.2 min.", "PBEsol+U single point, 5 runs (8 atoms, spin-polarised): from 5 s (4×4×4 k-mesh, light settings) to 15 s (432 k-points) on 4 vCPUs (AMD EPYC), summing to 39 s.", "PBEsol+U search for the lowest filling of the orbitals, 2 runs (8 atoms, 3×3×3 k-mesh, spin-polarised, light settings): 3 to 13 s each on 4 vCPUs (AMD EPYC).", "PBEsol+U relaxation (8 atoms, 98 k-points, spin-polarised, 6 steps): 12 s on 4 vCPUs (AMD EPYC).", "PBEsol+U single point with band energies, 3 runs (8 atoms, 432 k-points, spin-polarised): from 14 s (bands at 38 k-points) to 20 s (bands at 140 k-points) on 4 vCPUs (AMD EPYC), summing to 50 s.", "PBEsol+U DFPT permittivity and Born charges with their ground state (8 atoms, 245 k-points, further k-points of its own for the field's response, spin-polarised): 29 s on 16 vCPUs (AMD EPYC).", "phono3py and FourPhonon, phonon Boltzmann transport with three-phonon scattering and randomly sampled four-phonon processes, after a fit of force constants to given forces (8 atoms, 1,089 three-phonon q-points): 3.8 min on 16 vCPUs (AMD EPYC).", "Together these used 15 vCPU-hours."]}}